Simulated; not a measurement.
{"material": "amorphous Sb₃₅Ge₇Se₅₈", "nominal_atomic_percent": {"Ge": 7.0, "Sb": 35.0, "Se": 58.0}, "how_its_cells_were_made": "A learned potential (a NEP) cooled 6 melts of about 100 atoms (starting temperature 1200 K) at 0.7 K/ps, under 0.3 GPa, and another, PET-MAD, annealed them. VASP, in r²SCAN+rVV10 without spin, then relaxed each glass's atoms and volume at 0 K. The melts were cooled under a load, which was chosen to bring six trial glasses near their measured densities. So fast a quench leaves more disorder than a real glass has, and the composition may really crystallise or unmix.", "cell": "Number 1 of 6. One cell's values scatter about the glass's.", "atoms_in_the_cell": {"Ge": 7, "Sb": 34, "Se": 57}, "structure": {"method": "A learned potential's quench, last relaxed in r²SCAN+rVV10 by our DFT code.", "cubic_cell_side_angstrom": 14.442, "positions_angstrom": {"Ge": [[0.91, 11.21, 0.97], [6.3, 11.22, 10.54], [13.15, 13.85, 0.05], [4.7, 7.2, 5.17], [3.06, 10.18, 3.89], [13.06, 1.87, 5.55], [10.07, 0.83, 3.28]], "Sb": [[3.87, 13.29, 2.5], [11.73, 0.33, 7.38], [2.32, 6.55, 8.06], [9.62, 12.22, 4.82], [2.27, 2.51, 7.54], [13.2, 8.27, 1.62], [5.66, 13.83, 7.54], [5.99, 3.47, 7.06], [1.84, 4.77, 11.96], [9.82, 7.95, 9.02], [6.3, 10.14, 6.25], [10.19, 3.52, 13.47], [5.8, 6.27, 11.13], [0.59, 13.39, 7.07], [9.29, 8.33, 1.55], [10.4, 4.87, 6.87], [5.74, 7.21, 13.88], [8.64, 3.63, 10.16], [6.19, 5.24, 2.33], [1.84, 4.81, 5.74], [13.14, 11.33, 11.57], [11.38, 8.57, 5.47], [12.35, 5.11, 3.29], [5.07, 1.73, 10.73], [11.7, 0.45, 11.5], [0.63, 8.96, 9.81], [8.85, 10.92, 13.31], [1.03, 2.64, 0.7], [0.09, 0.27, 2.12], [3.31, 12.48, 11.28], [6.73, 2.45, 3.23], [5.01, 1.91, 0.12], [12.47, 4.9, 10.66], [1.26, 7.21, 0.54]], "Se": [[0.73, 8.46, 7.28], [11.22, 3.12, 9.17], [1.84, 9.68, 13.9], [0.8, 10.82, 3.34], [7.46, 12.21, 8.76], [3.29, 6.91, 11.6], [2.03, 13.3, 0.51], [6.31, 3.88, 12.0], [13.72, 7.22, 3.98], [0.46, 4.33, 9.75], [3.71, 11.06, 5.97], [8.99, 2.51, 1.98], [10.48, 8.92, 13.74], [7.79, 3.78, 5.16], [6.56, 8.33, 4.32], [0.86, 1.06, 5.31], [11.64, 6.32, 0.94], [7.2, 1.35, 8.31], [12.72, 12.69, 6.13], [12.32, 1.76, 3.19], [8.26, 5.97, 8.2], [11.91, 6.67, 8.01], [11.03, 12.41, 10.61], [7.87, 5.94, 0.38], [4.48, 10.8, 2.14], [10.95, 0.09, 14.01], [14.19, 14.09, 12.36], [5.77, 12.8, 12.21], [14.0, 0.57, 8.79], [12.56, 8.93, 10.42], [3.52, 14.18, 9.21], [4.7, 7.49, 7.5], [4.33, 5.23, 0.49], [3.3, 1.28, 12.7], [0.58, 11.58, 9.66], [13.23, 4.18, 6.05], [2.77, 7.84, 3.95], [9.86, 13.12, 2.39], [7.53, 10.24, 0.95], [3.87, 3.66, 9.46], [4.15, 10.41, 9.92], [4.33, 1.72, 6.0], [9.37, 0.61, 5.49], [10.76, 10.02, 3.37], [4.38, 4.86, 4.86], [5.85, 14.0, 1.05], [12.67, 3.15, 12.7], [7.64, 9.48, 11.43], [0.52, 4.58, 2.32], [7.02, 12.12, 4.71], [3.25, 2.15, 2.03], [8.96, 1.69, 12.03], [9.61, 5.47, 11.76], [10.06, 6.47, 4.66], [0.03, 6.45, 12.84], [9.39, 9.57, 7.03], [13.01, 11.53, 0.63]]}}, "density": {"method": "The volume that VASP's r²SCAN+rVV10 gave after the learned potential's quench.", "known_error": "It was about 4% under the measured density in 32 chalcogenide glasses and films.", "g_per_cm3": 5.04}, "thermal_conductivity": {"method": "Calculated by the harmonic theory of Allen and Feldman, in r²SCAN+rVV10 without spin, by our plane-wave PAW DFT code. That relaxed the cell's atoms again at its volume, to 0.003 eV/Å, and found its force constants by perturbation theory, at 300 eV and Γ. They were interpolated to 4×4×4 wavevectors, with the long-ranged forces of the Born charges. A mode's diffusivity sums its couplings to the others by the heat flux, and we gave that sum's delta function a Gaussian's standard deviation of 0.37 meV, which is four spacings of the lower half of the modes. The modes have Bose–Einstein statistics, and the structure is frozen at every temperature. Anharmonicity, the long free paths of sound waves, any electrons' heat and a film's interfaces are left out.", "known_error": "It usually reads low, and it failed its check on changes. For about 35 chalcogenide glasses and films at room temperature, it gave a median of about 0.75 of the measured value, and 0.6 to 1.15 for eight in ten. Most bulk selenides read about 0.7, as did Ge₂Sb₂Te₅, the best-measured film, while one laboratory's films and two Te-rich glasses mostly read high. It followed the changes among bulk Ge–Ga–Se glasses, but among like tellurides it did worse than assuming none. Other temperatures are unchecked, and many such glasses soften or crystallise below 600 K.", "at_300_k_w_per_m_k": 0.167, "along_x_y_and_z_at_300_k_w_per_m_k": [0.159, 0.187, 0.155], "by_temperature_w_per_m_k": {"100 K": 0.15, "150 K": 0.16, "200 K": 0.164, "250 K": 0.166, "300 K": 0.167, "400 K": 0.168, "500 K": 0.169, "600 K": 0.169}}, "dielectric_response": {"method": "Perturbation theory in r²SCAN+rVV10 by our DFT code, on one shifted k-point, with the ions' part from the harmonic modes at Γ. One soft mode can dominate that part in a cell.", "known_error": "These weren't checked against measurements, and defect levels in a quenched cell's gap can inflate them. In 99 chalcogenide cells the electronic constant was a median 6% above that of a method in VASP, and the static one 9%.", "electronic_dielectric_constant": 9.79, "static_dielectric_constant": 25.5, "mean_born_charges_e": {"Ge": 2.46, "Sb": 2.91, "Se": -2.04}}, "run_times": ["r²SCAN+rVV10 relaxation, perturbation theory with a field and Allen–Feldman sums in our DFT code (98 atoms): 994 s on 16 vCPUs (AMD EPYC)."]}